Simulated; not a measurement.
{"formula": "PuS2Cl2", "space_group": "C2/m", "property": "electric field gradients and quadrupole couplings", "method": {"name": "r²SCAN+rVV10", "program": "dft", "known_error": "In our tests on 74 crystals, none a known magnet or with a U, 83 quadrupole couplings lay typically 10% from the measured ones, but small ones can be far off, and in four salts with nearly degenerate d orbitals Fe's Mössbauer splittings were mostly 1.6 to 3 times too large."}, "notes": ["The gradients are for atoms at rest. Vzz is the tensor's principal value of largest size. A coupling is the size of eQVzz/h, for the isotope's tabulated quadrupole moment Q (Stone, IAEA, INDC(NDS)-0833, 2021). A site's number counts its element's sites in the structure's order.", "Spin–orbit coupling is left out, which can move the gradients at and beside Pu. In our tests it moved some heavy elements' by next to nothing, and Bi's in Bi₂Se₃ by over half.", "The gradients are those of the magnetic state, whose order, uneven filling of the orbitals or slight distortion can give a site a gradient or an asymmetry that the structure's symmetry forbids. Where it makes a site's atoms differ, the largest is given. An NQR line leaves out the hyperfine field of that order, which would split it.", "The remaining notes are on the crystal's structure and ground state.", "A partly filled 5f shell has several states in r²SCAN, and a calculation can end in one that is up to 0.1 eV per atom above the lowest, with another gap and another ranking of the magnetic orders.", "r²SCAN puts the filled 5f levels of plutonium too high and the empty ones too low, so the real gap may be much wider than r²SCAN's, as it was by 1.5 to 2 eV in our tests of three dioxides.", "r²SCAN+rVV10 can choose the wrong magnetic order, or give one to a crystal that really has none."], "caution": "Some of these results are doubtful; see the notes after them.", "structure": {"cell": {"a": 6.846, "b": 12.557, "c": 6.69, "beta": 113.5}, "sites": [["Pu", "4g", 0, 0.1505, 0], ["S", "4i", 0.13, 0, 0.3277], ["S", "4i", 0.3233, 0, 0.1619], ["Cl", "8j", 0.2718, 0.3011, 0.2453]], "relaxed_in": "r²SCAN+rVV10", "starting_structure": "a calculated one from the Alexandria database"}, "values": {"sites": {"Pu": {"Vzz_1e21_V_per_m2": null}, "S1": {"Vzz_1e21_V_per_m2": 20.5, "asymmetry": 0.26, "isotope": "33S", "quadrupole_coupling_size_MHz": 34.5, "highest_NQR_line_MHz": 17.4}, "S2": {"Vzz_1e21_V_per_m2": 20.4, "asymmetry": 0.02, "isotope": "33S", "quadrupole_coupling_size_MHz": 34.3, "highest_NQR_line_MHz": 17.1}, "Cl": {"Vzz_1e21_V_per_m2": -4.05, "asymmetry": 0.97, "isotope": "35Cl", "quadrupole_coupling_size_MHz": 8.0, "highest_NQR_line_MHz": 4.58}}}, "ground_state": {"method": "r²SCAN+rVV10", "program": "dft", "energy_above_hull_meV_per_atom": 51, "magnetic_order": "antiferromagnetic", "kind_of_order_is_decided_in_this_method": false}, "notes_on_the_results": {"notes": ["In 10²¹ V/m², Vzz comes out as +16.2 (asymmetry 0.93) at Pu. That isn't given as a value, since the f shell may be partly filled, and this calculation can't be relied on for which of its orbitals are filled.", "By Löwdin's projections, Cl's p orbital along the axis of Vzz holds 1.82 electrons, and the two across it 1.75 each on average. These counts move charge from anions to cations, so they compare only between sites with like neighbours, and to about 0.03 electron. In our tests an imbalance of under 0.2 electron followed the gradient poorly.", "Where the asymmetry is near 1, Vzz's sign and axis say little.", "The remaining notes are on the crystal's structure and ground state.", "The ground state's moments on plutonium are the spins alone, without the orbital moments that spin–orbit coupling brings. The real moments on plutonium, and their order, may be quite different, or they may vanish.", "The magnetic order is undecided, since the lowest states are too close to rank with confidence.", "The gap depends on the order: in r²SCAN+rVV10 and on the same k-points, another state, with a net moment of 4.0 μB per formula unit, has a gap that is 0.10 eV narrower."]}, "run_times": {"this_property": ["r²SCAN+rVV10 single point with electric field gradients (20 atoms, 90 k-points, spin-polarised): 7.0 min on 16 vCPUs (Intel Xeon).", "r²SCAN+rVV10 single point (20 atoms, 90 k-points, spin-polarised): 6.4 min on 16 vCPUs (Intel Xeon).", "Together these used 3.6 vCPU-hours."]}}